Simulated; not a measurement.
{"formula": "CoZrF6", "space_group": "R-3m", "property": "lattice thermal conductivity", "of": {"temperature_K": 300}, "method": {"name": "harmonic phonons by finite displacements in r²SCAN+U", "program": "Our DFT code for the forces and phonopy 4.13 for the interpolation, with our own scripts for the force constants and sums", "known_error": "In our tests of r²SCAN, 11 of 136 crystals with a measured structure had an imaginary mode, and in 7 crystals whose lowest mode was at 20i to 73i cm⁻¹, VASP's lay within 9 cm⁻¹ of it."}, "notes": ["Its magnetic state has less symmetry than its space group, as has any distortion that comes with it, which can split modes, and where it makes two kinds of one named point, the softer is listed.", "The remaining notes are on the crystal's structure and ground state.", "In our tests on five chlorides and bromides, the gap in r²SCAN with a U was up to 1.5 eV too narrow. We have tested no fluoride, whose gap may be several eV too narrow.", "r²SCAN+U can choose the wrong magnetic order, or give one to a crystal that really has none.", "With a U, an order of the d orbitals can distort a crystal far more than it really does."], "caution": "Some of these results are doubtful; see the notes after them.", "structure": {"cell": {"a": 5.749, "c": 13.852}, "sites": [["Co", "3a", 0, 0, 0], ["Zr", "3b", 0, 0, 0.5], ["F", "18h", 0.165, 0.835, 0.5838]], "relaxed_in": "r²SCAN+U (U = 2.3 eV on Co)", "starting_structure": "a measured one from the Crystallography Open Database"}, "values": {"conductivity_W_per_m_K": null}, "ground_state": {"method": "r²SCAN+U", "program": "our DFT code", "energy_above_hull_meV_per_atom": 23, "magnetic_order": "antiferromagnetic"}, "notes_on_the_results": {"notes": ["No conductivity was calculated, since the Boltzmann equation needs every phonon to be real.", "There are imaginary modes at 3 of the 6 wavevectors that were calculated. The lowest calculated mode is 28i cm⁻¹ at Γ. It has 100% of its kinetic energy on F, and moves the atoms mostly perpendicular to c. F moves furthest. So the crystal would distort at 0 K, unless zero-point motion prevents it. Heat can make such a structure stable, which harmonic phonons can't show.", "Its d or f orbitals are ordered, and how its modes split depends on which of their states the search found.", "The remaining notes are on the crystal's structure and ground state.", "The crystal's relaxation began in space group Fm-3m with 8 atoms in the primitive cell, and didn't keep that symmetry."]}, "run_times": {"this_property": ["Our DFT code, r²SCAN+U single point, 26 runs (16 atoms, 32 k-points, spin-polarised): 29 to 92 s each on 4 vCPUs (AMD EPYC), summing to 27 min.", "Our DFT code, r²SCAN+U single point, 43 runs (32 atoms, 16 k-points, spin-polarised): 30 to 51 s each on 16 vCPUs, summing to 27 min.", "Our DFT code, PBEsol+U single point, 4 runs (16 atoms, spin-polarised): from 11 s (24 k-points, light settings) to 25 s (32 k-points) on 4 vCPUs (AMD EPYC), summing to 64 s.", "Our DFT code, PBEsol+U search for the lowest filling of the orbitals, 2 runs (16 atoms, 15 k-points, spin-polarised, light settings): 11 to 62 s each on 4 vCPUs (AMD EPYC).", "Our DFT code, PBEsol+U relaxation, 2 runs (16 atoms, spin-polarised): 13 s (32 k-points, 6 steps) and 17 s (160 k-points, 2 steps) on 16 vCPUs (AMD EPYC).", "Our DFT code, PBEsol+U single point with band energies, 3 runs (16 atoms, 160 k-points, spin-polarised): from 15 s (bands at 26 k-points) to 28 s (bands at 45 k-points) on 16 vCPUs (AMD EPYC), summing to 65 s.", "Our DFT code, PBEsol+U DFPT permittivity and Born charges with their ground state (16 atoms, 32 k-points, spin-polarised): 77 s on 16 vCPUs (AMD EPYC).", "phonopy, phonon spectrum and thermal properties from given force constants (8 atoms): 3 s on 4 vCPUs (Intel Xeon).", "phonopy, phonon density of states from given force constants (8 atoms): 2 s on 4 vCPUs (Intel Xeon).", "Together these used 10 vCPU-hours."]}}